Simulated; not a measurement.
{"formula": "Sr3TiRuO7", "space_group": "I4mm", "property": "orbital make-up of the electronic states", "method": {"name": "r²SCAN, with Löwdin's projections of the states", "program": "our DFT code", "known_error": "In our tests on 61 crystals, our DFT code and VASP agreed within 0.05 eV on a centre and 1 point on a share nine times in ten, but another choice of orbitals often changes a share by 10 to 60% of itself, and typically moves a centre by 0.1 eV, or by 0.3 for an early metal's d and 0.7 for a metal's p."}, "notes": ["Our DFT code projects the states on free atoms' orbitals, made orthogonal by Löwdin's method, and our own script averages over energy, so counts and shares are approximate.", "A shell's centre is the mean energy of the middle 80% of its filled states, over all its element's atoms, and its marks are the means around their 10% and 90% points. Its count includes its share of the bonds, so a formally empty shell has one too.", "What a shell has below the lowest energy that is counted, as in the 2s bands of N, O and F, is left out, so its count can be short.", "Energies are from the Fermi level, and states are counted down to −12 eV. A shell may have gaps between its marks, so its centre is a mean and needn't be a level. Weight in a distant band can pull a mark far out, and the centre too.", "Densities of states are of both spins, and are converged to about 5%, except beside narrow peaks and in dips. Those at the Fermi level are averaged over about 0.1 eV, so beside a steep edge they take in its tail.", "The rest of the states lies in shells that aren't named, such as most elements' outer s, or in no orbital, as between the atoms. Most metals' empty p shells aren't projected on, so their neighbours' counts and shares take in part of that weight.", "The empty d shell of Sr is projected on for the shares, and not for the counts.", "The d shell of Sr is wide enough to take in part of the neighbours' states, so its weight at the Fermi level can be too high.", "The remaining notes are on the crystal's structure and ground state.", "Without a U, r²SCAN can turn an insulating oxide or halide with moments into a metal.", "r²SCAN can give a metal moments that are too large, or that the real one lacks, and can choose the wrong order."], "caution": "The crystal's structure or ground state is in some doubt; see the notes after the results.", "values": {"filled_shells": {"Ti 3d": {"electrons_per_atom": 2.0, "centre_eV": -4.79, "lower_mark_eV": -5.9, "upper_mark_eV": -3.1}, "Ru 4d": {"electrons_per_atom": 5.9, "centre_eV": -4.1, "lower_mark_eV": -7.3, "upper_mark_eV": -0.5}, "O 2p": {"electrons_per_atom": 5.1, "centre_eV": -3.85, "lower_mark_eV": -6.2, "upper_mark_eV": -2.1}}, "states_at_the_fermi_level_per_eV_per_atom": 0.11, "mean_states_per_eV_per_atom_in_ranges_from_the_fermi_level": {"−1.5 to 0 eV": 0.2, "−0.3 to 0 eV": 0.16, "0 to 0.3 eV": 0.11, "0 to 1.5 eV": 0.15}, "shares_at_the_fermi_level_percent": {"Ru 4d": 65, "O 2p": 28, "Sr 4d": 3, "Ti 3d": 2, "the rest": 2}, "states_at_the_fermi_level_per_eV_per_atom_of_its_element": {"Sr 4d": 0.015, "Ti 3d": 0.029, "Ru 4d": 0.86, "O 2p": 0.053}}, "structure": {"cell": {"a": 3.906, "c": 20.438}, "sites": [["Sr", "2a", 0, 0, 0], ["Sr", "2a", 0, 0, 0.1831], ["Sr", "2a", 0, 0, 0.3695], ["Ti", "2a", 0, 0, 0.5864], ["Ru", "2a", 0, 0, 0.7816], ["O", "2a", 0, 0, 0.491], ["O", "2a", 0, 0, 0.6829], ["O", "2a", 0, 0, 0.8806], ["O", "4b", 0, 0.5, 0.0878], ["O", "4b", 0, 0.5, 0.2806]], "relaxed_in": "r²SCAN", "starting_structure": "a calculated one from the Materials Project"}, "ground_state": {"method": "r²SCAN", "program": "our DFT code", "energy_above_hull_meV_per_atom": 6, "magnetic_order": "ferromagnetic", "kind_of_order_is_decided_in_this_method": false}, "notes_on_the_results": {"notes": ["Within 1.5 eV of the Fermi level the density of states, per eV and atom and averaged over about 0.1 eV, is highest (0.30) at −1.40 eV. It stays above half of that from −1.53 to −0.18 eV, which reaches beyond those 1.5 eV. Within 1.5 eV of the Fermi level it is lowest (0.099) at the upper end of that range.", "The remaining notes are on the crystal's structure and ground state.", "The magnetic order is undecided, since the lowest states are too close to rank with confidence.", "The Ru ions lie on a symmetry axis and, by a rough count from the net moment, may have their d level partly filled, and no run started from a Jahn–Teller distortion that alternates from ion to ion. So r²SCAN could have missed a gap that needs such a distortion, or an order of the orbitals or charges.", "The ground state leaves out spin–orbit coupling, which is strong on Ru, and can change or remove the moments, and with them the order and any gap."]}, "run_times": {"this_property": ["Our DFT code, r²SCAN single point with density of states, 2 runs (12 atoms, 9×9×9 k-mesh, 17×17×17 k-mesh for the density of states, spin-polarised): 97 s each on 16 vCPUs.", "Of these, the runs added for the analysis of the shells (methods run: r²SCAN) used 26 vCPU-minutes.", "Of these, the runs added for the analysis of the Fermi level (methods run: r²SCAN) used 26 vCPU-minutes.", "A calculation may also rest on runs that weren't added for it."]}}